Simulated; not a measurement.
{"formula": "BaSr12", "space_group": "I4/m", "property": "relaxed structure and formation energy", "method": {"name": "r²SCAN", "program": "dft", "known_error": "On alloys and other crystals with few anions or none in our tests, it missed measured formation enthalpies by 0.05 eV per atom and volumes by 1.5% on average. Its competing phases and elements may have used any of our builds. Put on one zero, their energies agreed within 0.13 meV per atom in nine of ten, but about one magnetic run in fifty ended in another state."}, "notes": ["A learned potential took the relaxation's first steps, and DFT finished it. No distortion of lower symmetry was looked for, except any that an order of spins or orbitals brings, so the crystal may be unstable against one.", "The hull is built from a list of measured and predicted phases of these elements, in the same method. Most of those were relaxed by a learned potential and then loosely by DFT, which in a few left the potential's cell as it was.", "The states at the Fermi level are averaged over about 0.1 eV.", "A label such as Sr1 counts that element's sites, in the structure's order.", "The formation energy is relative to bcc Ba and fcc Sr (ferromagnetic in r²SCAN, unlike the real metal; the moments lower that metal by about 8 meV per Sr atom).", "Our list of phases has no other structure of this formula, so none was compared."], "caution": "Some of these results are doubtful; see the notes after them.", "values": {"formation_energy_eV_per_atom": 0.004, "energy_above_hull_meV_per_atom": 10, "cohesive_energy_eV_per_atom": 1.81, "band_gap_eV": 0.0, "states_at_fermi_level_per_eV_per_atom": 0.75, "unenhanced_sommerfeld_coefficient_mJ_per_K2_per_mol_of_atoms": 1.77, "density_g_per_cm3": 2.61, "volume_Å3_per_atom": 58.09, "magnetic_order": "ferromagnetic", "kind_of_order_is_decided_in_this_method": true, "net_moment_μB_per_formula_unit": 2.46, "dimensions_of_bonding": 3, "is_polar": false, "nearest_neighbours_Å": {"Sr–Sr": 4.3, "Ba–Sr": 4.37}, "neighbours": {"Ba": "12 Sr (8 at 4.37 and 4 at 4.40 Å) [cuboctahedron]", "Sr1": "12 Sr at 4.30 to 4.37 Å [cuboctahedron]", "Sr2": "11 Sr at 4.30 to 4.37 Å and 1 Ba at 4.40 Å [cuboctahedron]", "Sr3": "10 Sr at 4.30 to 4.42 Å and 2 Ba at 4.37 Å [cuboctahedron]"}, "lowest_mixture_of_other_formulas": [{"formula": "BaSr17", "space_group": "C2/m", "share_of_atoms": 0.974, "formation_energy_eV_per_atom": -0.006, "structure_is_by_analogy": true}, {"formula": "Ba13Sr2", "space_group": "P-1", "share_of_atoms": 0.026, "formation_energy_eV_per_atom": -0.022, "structure_is_from": "Alexandria"}], "energy_above_that_mixture_meV_per_atom": 10}, "structure": {"cell": {"a": 15.739, "c": 6.097}, "sites": [["Ba", "2a", 0, 0, 0], ["Sr", "8h", 0.0754, 0.3842, 0], ["Sr", "8h", 0.1554, 0.7677, 0], ["Sr", "8h", 0.305, 0.5376, 0]], "relaxed_in": "r²SCAN", "before_relaxation": {"source": "a guess, made by putting other elements into another crystal's structure, and relaxing or resizing it with learned potentials", "space_group": "I4/m", "cell": {"a": 15.555, "c": 6.123}, "sites": [["Ba", "2a", 0, 0, 0], ["Sr", "8h", 0.0767, 0.3843, 0], ["Sr", "8h", 0.1541, 0.7684, 0], ["Sr", "8h", 0.3067, 0.5386, 0]]}}, "notes_on_the_results": {"notes": ["The relaxed crystal is itself among the listed phases, one built by analogy with a form of BaSr₈Ca₄.", "DFT often gives a metal weak moments that the real one lacks, so this one's may not be real."]}, "run_times": {"relaxation_and_ground_state": ["The learned potential PET-MAD, first guess at the structure, which DFT may not use (13 atoms): 13 s on 4 vCPUs (AMD EPYC).", "r²SCAN single point, 2 runs (13 atoms): 12 s (48 k-points, light settings) and 44 s (24 k-points, spin-polarised) on 4 vCPUs (AMD EPYC).", "r²SCAN single point, 8 runs (13 atoms, 48 k-points, spin-polarised, light settings): 18 to 47 s each on 16 vCPUs (AMD EPYC), summing to 4.5 min.", "r²SCAN relaxation, 5 runs (13 atoms): from 15 s (48 k-points, 5 steps) to 2.2 min (160 k-points, spin-polarised, 5 steps) on 16 vCPUs (AMD EPYC), summing to 4.1 min.", "r²SCAN single point with band energies (13 atoms, 160 k-points, bands at 67 k-points, spin-polarised): 98 s on 16 vCPUs (AMD EPYC).", "Together these used 2.8 vCPU-hours."]}}